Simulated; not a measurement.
{"material": "amorphous Sn₆₇Zn₁₇In₁₆ oxide", "family": "amorphous oxide semiconductors", "design": {"base": "Sn", "second": "In", "second_percent": 16, "third": "Zn", "third_percent": 17, "fourth": null, "fourth_percent": 0}, "nominal_atomic_percent": {"In": 5.82, "O": 63.64, "Sn": 24.36, "Zn": 6.18}, "method": "One cell of this glass, which learned potentials quenched from the melt and DFT then relaxed. One cell's values scatter about the glass's. Springs kept the hot anions from pairing. So fast a quench leaves more disorder than a real glass has, and the composition may really crystallise or unmix. VASP then calculated the cells in r²SCAN+rVV10 at one k-point, without spin. A cell counts as relaxed if no force is over 0.15 eV/Å. A learned potential proposes how the ions follow a strain or a field, and directions in which it slides are pinned. That can leave one cell's modulus a fifth too high. The moduli are Voigt's averages, an upper bound. Neighbours are counted within 1.32 times the cation's usual distance to its three nearest anions, and their means are over the cations. The mean bond length averages each kind of bond's median. The formation energy is from the elements' crystals and molecules, whose runs had their own cutoff and k-meshes, with no correction. The electrons' responses are plain r²SCAN's. ε∞ is from our DFT code, by perturbation theory on a 3×3×3 mesh, with the cells as VASP had relaxed them. The ions' part of κ is VASP's, with Born charges from a finite field at one k-point. The spectrum is VASP's, of independent electrons on a 3×3×3 mesh, with the empty bands raised by HSE06's shift. Tauc's line is fitted where α is 30,000 to 200,000 per cm, and no gap is given where it ends well below the cells' lowest transitions. The index is at 633 nm, from our DFT code's ε∞, with that spectrum's dispersion.", "check_against_measurements": {"summary": "Against measurements on dense films and bulk glasses of oxides and oxynitrides, this method's mean error, and its root-mean-square error in a change, were: density 1% low and 5% (45 cases); Young's modulus 18% low and 21% (29 cases); index 1% high and 3% (34 cases); dielectric constant κ 3% low and 37% (76 cases); Tauc gap 13% low and 23% (31 cases, and 1 with no value). Over amorphous materials of all sorts, they were 1% high and 2% for 50 bond lengths, and 1% high and 13% for 53 coordination numbers. No formation energy or thermal conductivity was compared. Those cases had ε∞ from VASP's finite field at one k-point, so the index and κ with our DFT code's ε∞ haven't been compared with measurements.", "properties": {"density": {"bar": "met", "least_change_taken_as_resolved": "12%"}, "Young's modulus": {"bar": "missed, with an error in a change of 21% (23% among films), against a bar of 11% and 64% for predicting no change", "least_change_taken_as_resolved": "26%"}, "refractive index": {"bar": "missed, with an error in a change of 4.1% among films, against a bar of 3.5% and 19% for predicting no change", "least_change_taken_as_resolved": "7%"}, "dielectric constant κ": {"bar": "missed, with an error in a change of 37% (45% among films), against a bar of 15% and 90% for predicting no change", "least_change_taken_as_resolved": "57%"}, "mean bond length": {"bar": "missed, with an error in a change of 2.7% among films, against a bar of 2% and 22% for predicting no change", "least_change_taken_as_resolved": "4%"}, "mean coordination number": {"bar": "missed, with an error in a change of 13% (15% among films), against a bar of 10% and 69% for predicting no change", "least_change_taken_as_resolved": "17%"}}}, "atoms_in_the_cell": {"In": 6, "O": 63, "Sn": 24, "Zn": 6}, "density_g_per_cm3": 6.677, "youngs_modulus_gpa": 143.785, "mean_coordination": 5.861, "mean_bond_length_angstrom": 2.089, "formation_energy_ev_per_atom": -1.754, "static_dielectric_constant": 14.037, "refractive_index": 2.161, "bulk_modulus_gpa": 132.729, "shear_modulus_gpa": 54.487, "electronic_dielectric_constant": 4.413, "hse06_gap_between_levels_at_gamma_ev": 2.214, "failures": [], "structure_from_the_learned_potential": {"cubic_cell_side_angstrom": 10.736, "positions_angstrom": {"In": [[7.727, 0.507, 1.273], [1.077, 8.698, 8.087], [7.927, 2.617, 6.499], [10.284, 0.749, 9.123], [4.953, 4.357, 4.328], [4.609, 1.825, 1.693]], "O": [[6.685, 6.346, 0.765], [4.866, 10.589, 5.743], [4.299, 4.704, 6.366], [3.253, 1.058, 0.241], [0.03, 10.447, 7.237], [9.828, 6.842, 3.168], [7.481, 7.723, 2.741], [9.632, 4.847, 9.007], [4.137, 6.182, 1.296], [7.287, 7.249, 8.658], [8.517, 1.497, 10.05], [2.904, 1.553, 2.932], [9.586, 2.318, 7.687], [2.427, 1.29, 5.942], [6.283, 2.992, 5.023], [4.587, 5.254, 9.244], [5.219, 7.757, 6.34], [0.379, 3.812, 3.403], [2.245, 6.821, 7.26], [8.637, 2.242, 2.013], [1.488, 3.775, 6.107], [3.991, 7.969, 9.415], [5.399, 8.859, 3.811], [10.32, 9.067, 5.043], [5.553, 6.208, 3.637], [2.162, 9.462, 0.96], [3.83, 2.378, 8.431], [2.933, 4.284, 3.89], [8.959, 3.194, 4.794], [9.399, 4.524, 0.803], [2.366, 10.354, 8.882], [10.449, 9.507, 9.813], [6.369, 1.948, 7.794], [8.178, 6.335, 5.559], [2.559, 9.457, 6.561], [8.144, 4.925, 3.183], [0.36, 1.209, 1.043], [3.096, 7.066, 4.481], [1.242, 3.912, 0.66], [6.503, 3.759, 9.925], [2.258, 9.415, 3.824], [7.471, 9.701, 10.608], [9.652, 7.879, 7.721], [7.147, 4.509, 7.352], [7.987, 0.625, 5.695], [5.778, 3.693, 2.286], [6.185, 1.214, 3.037], [5.043, 10.284, 8.704], [6.026, 1.194, 0.274], [0.998, 2.18, 8.982], [9.996, 5.0, 6.573], [0.758, 6.207, 4.837], [0.089, 9.126, 2.377], [1.873, 4.543, 8.934], [1.412, 6.616, 1.751], [1.217, 7.152, 9.732], [8.122, 10.387, 3.085], [4.971, 9.307, 1.093], [3.778, 3.613, 0.67], [7.652, 8.93, 5.203], [8.012, 10.051, 8.17], [0.58, 0.992, 3.949], [9.457, 7.254, 0.243]], "Sn": [[7.451, 3.007, 3.385], [8.541, 6.002, 7.575], [5.447, 7.62, 1.971], [10.483, 2.988, 1.698], [1.284, 7.594, 3.444], [6.569, 7.272, 4.917], [8.669, 8.522, 9.541], [2.909, 6.312, 9.066], [6.522, 10.629, 4.506], [9.136, 8.771, 3.452], [1.821, 2.548, 4.436], [1.509, 0.087, 2.31], [9.748, 5.098, 4.545], [0.283, 3.712, 7.778], [8.492, 6.188, 1.666], [5.377, 3.772, 8.055], [9.044, 9.743, 6.489], [3.656, 9.823, 10.387], [6.755, 0.581, 9.245], [3.826, 8.845, 5.161], [2.526, 2.772, 10.067], [2.472, 5.537, 5.736], [3.563, 0.493, 7.399], [5.405, 4.807, 0.468]], "Zn": [[1.108, 10.517, 5.454], [0.154, 5.532, 10.454], [2.526, 5.019, 1.892], [8.409, 3.517, 9.941], [0.633, 8.283, 0.555], [5.538, 8.1, 8.247]]}}, "structure_relaxed_by_dft": {"cubic_cell_side_angstrom": 10.709, "positions_angstrom": {"In": [[7.705, 0.491, 1.271], [1.075, 8.672, 8.062], [7.922, 2.612, 6.485], [10.288, 0.746, 9.136], [4.942, 4.338, 4.299], [4.599, 1.825, 1.697]], "O": [[6.672, 6.337, 0.74], [4.851, 10.571, 5.742], [4.301, 4.69, 6.343], [3.245, 1.055, 0.243], [0.026, 10.426, 7.232], [9.802, 6.821, 3.161], [7.461, 7.713, 2.721], [9.614, 4.847, 8.998], [4.12, 6.185, 1.277], [7.261, 7.226, 8.636], [8.501, 1.484, 10.028], [2.878, 1.562, 2.914], [9.572, 2.313, 7.68], [2.415, 1.285, 5.915], [6.27, 2.976, 5.017], [4.582, 5.244, 9.215], [5.196, 7.733, 6.331], [0.381, 3.809, 3.384], [2.243, 6.8, 7.238], [8.622, 2.213, 2.019], [1.485, 3.762, 6.09], [3.978, 7.958, 9.396], [5.382, 8.85, 3.801], [10.295, 9.045, 5.035], [5.539, 6.192, 3.615], [2.166, 9.423, 0.969], [3.826, 2.371, 8.402], [2.923, 4.269, 3.87], [8.955, 3.182, 4.78], [9.362, 4.499, 0.81], [2.338, 10.337, 8.866], [10.411, 9.475, 9.799], [6.351, 1.94, 7.762], [8.156, 6.313, 5.545], [2.546, 9.419, 6.552], [8.116, 4.915, 3.184], [0.35, 1.188, 1.009], [3.099, 7.046, 4.451], [1.235, 3.884, 0.646], [6.488, 3.743, 9.89], [2.255, 9.401, 3.812], [7.44, 9.65, 10.608], [9.623, 7.86, 7.692], [7.136, 4.505, 7.328], [7.971, 0.62, 5.696], [5.78, 3.692, 2.271], [6.16, 1.209, 3.038], [5.028, 10.256, 8.678], [6.007, 1.191, 0.272], [1.013, 2.171, 8.945], [9.982, 4.995, 6.56], [0.763, 6.198, 4.826], [0.076, 9.112, 2.363], [1.889, 4.532, 8.902], [1.403, 6.585, 1.737], [1.209, 7.14, 9.695], [8.097, 10.36, 3.091], [4.964, 9.303, 1.101], [3.773, 3.61, 0.672], [7.628, 8.898, 5.211], [7.962, 10.006, 8.156], [0.545, 1.003, 3.916], [9.433, 7.228, 0.244]], "Sn": [[7.443, 2.998, 3.381], [8.524, 5.989, 7.559], [5.437, 7.608, 1.957], [10.456, 2.966, 1.688], [1.279, 7.577, 3.425], [6.543, 7.247, 4.912], [8.634, 8.49, 9.529], [2.907, 6.301, 9.047], [6.502, 10.604, 4.507], [9.108, 8.746, 3.447], [1.8, 2.543, 4.423], [1.498, 0.084, 2.296], [9.732, 5.088, 4.535], [0.29, 3.713, 7.769], [8.464, 6.164, 1.661], [5.369, 3.766, 8.023], [9.017, 9.71, 6.489], [3.646, 9.801, 10.363], [6.734, 0.588, 9.214], [3.81, 8.825, 5.147], [2.532, 2.762, 10.036], [2.478, 5.523, 5.715], [3.543, 0.49, 7.381], [5.394, 4.803, 0.454]], "Zn": [[1.088, 10.492, 5.435], [0.155, 5.533, 10.456], [2.522, 4.988, 1.889], [8.395, 3.5, 9.914], [0.623, 8.267, 0.541], [5.532, 8.12, 8.228]]}}, "run_times": ["melt and quench on the learned potential PET-MAD-S 1.6, 2 runs (102 atoms): 2,024 to 2,833 s each on 16 vCPUs (AMD EPYC, Intel Xeon).", "r²SCAN response to a field in our DFT code, 4 runs (99 to 102 atoms): 26 to 35 s each on one H100."]}